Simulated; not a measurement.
{"formula": "ThPuTe6", "space_group": "Amm2", "property": "band gap", "method": {"name": "HSE06, without phonons or spin–orbit coupling", "program": "dft", "known_error": "In our tests HSE06 left no gap in two magnets that are measured to have one of about 1 eV or more."}, "notes": ["The calculation keeps the crystal's symmetry, so it could miss a gap that needs orbitals or charges to order, or atoms to pair.", "The remaining notes are on the crystal's structure and ground state.", "A partly filled 5f shell has several states in r²SCAN, and a calculation can end in one that is up to 0.1 eV per atom above the lowest, with another gap and another ranking of the magnetic orders. In our tests, r²SCAN's volumes for metals with moments on plutonium ran from 6% too small to 10% too large.", "The ground state's moments on plutonium are the spins alone, without the orbital moments that spin–orbit coupling brings. The real moments on plutonium, and their order, may be quite different, and in many such metals they vanish.", "DFT can miss strong correlation in the 5f bands of plutonium, so the real states at the Fermi level may be quite different.", "r²SCAN+rVV10 can give a metal moments that are too large, or that the real one lacks, and can choose the wrong order."], "caution": "Some of these results are doubtful; see the notes after them.", "values": {"band_gap_eV": 0.0}, "structure": {"cell": {"a": 4.428, "b": 4.425, "c": 25.483}, "sites": [["Th", "2a", 0, 0, 0], ["Pu", "2b", 0.5, 0, 0.3334], ["Te", "2a", 0, 0, 0.2375], ["Te", "2a", 0, 0, 0.5938], ["Te", "2a", 0, 0, 0.8724], ["Te", "2b", 0.5, 0, 0.094], ["Te", "2b", 0.5, 0, 0.4615], ["Te", "2b", 0.5, 0, 0.7379]], "relaxed_in": "r²SCAN+rVV10", "starting_structure": "a calculated one from the Alexandria database"}, "ground_state": {"method": "r²SCAN+rVV10", "program": "dft", "energy_above_hull_meV_per_atom": 12, "band_gap_eV": 0.0, "band_gap_with_spin_orbit_eV": 0.0, "magnetic_order": "antiferromagnetic"}, "notes_on_the_results": {"notes": ["HSE06's state is the lower of two that were found with the d or f orbitals filled differently, by 2 meV per atom.", "The remaining notes are on the crystal's structure and ground state.", "Relaxing the crystal in its magnetic order failed or led to another order, so its structure is not its own minimum."]}, "run_times": {"this_property": ["HSE06 single point with band energies, 2 runs (16 atoms, 30 k-points, bands at 12 k-points, spin-polarised): 19 to 21 min each on 32 vCPUs (Intel Xeon).", "PBEsol+U single point, with its SCF unconverged (16 atoms, 6 k-points, spin-polarised): 5.7 min on 4 vCPUs (AMD EPYC).", "PBEsol+U single point, 3 runs (16 atoms, 6 k-points, spin-polarised): 12 s to 5.0 min each on 4 vCPUs, summing to 6.1 min.", "PBEsol+U search for the lowest filling of the orbitals (16 atoms, 6 k-points, spin-polarised, light settings): 4.4 min on 4 vCPUs (AMD EPYC).", "Together these used 22 vCPU-hours."]}}